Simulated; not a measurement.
{"formula": "LaRhGe2", "space_group": "Cmcm", "property": "thermal expansion", "method": {"name": "the quasi-harmonic approximation to first order (Grüneisen's relation), by finite displacements in r²SCAN", "program": "The DFT code for the forces and stresses, with our own scripts for the phonons and their sums", "known_error": "In our test of r²SCAN on 24 metals, mostly elements, the mean coefficient near 300 K was typically 10% from the measured one, and nine in ten were within 27%, while along an axis r²SCAN and PBEsol differed by up to 7 × 10⁻⁶/K in seven metals, and by 17 in a layered one."}, "notes": ["The phonons are frozen waves at 4 special wavevectors, in supercells of up to 16 atoms, with the crystal pulled and pushed by up to 0.8%.", "The modes and the stiffness are kept as at 0 K, so above 300 K a real crystal's coefficient usually rises further than these do.", "The full quasi-harmonic approximation, which lets the crystal soften as it swells, is no surer than the first order. Here the full approximation takes each frequency as a straight line in the strain. In our test on seven cubic crystals, a fifth to a third of its rise over the first-order value came from that simplification.", "In our test, a finer set of wavevectors typically moved the Grüneisen parameter of a group of modes by under 0.1, but by up to 0.4, and its mean frequency by up to 6%.", "The listed modes are at the volume of 0 K, and their Grüneisen parameters are for pressure from all sides. A single mode's is less sure than a group's, above all at a low frequency.", "In a metal the axes are much less sure than their mean.", "Left out are defects, melting and other changes of phase, and any anharmonicity beyond the modes' shift with strain.", "A mean coefficient is over the directions, and at one temperature unless a range is named. The bulk moduli are Reuss's bound. Those at 0 and 300 K are the static lattice's at those temperatures' volumes, so they have only the softening that comes from swelling. The modes are grouped by frequency, and their Grüneisen parameters are weighted by heat capacity. Those, the thermal pressures and any compliances are at the volume of 0 K with zero-point motion, and the mean coefficient is the thermal pressure over three times the modulus there.", "Wavevectors q are in the reciprocal axes of the conventional cell. After ≡ comes the shortest equivalent one."], "caution": "The crystal's structure or ground state is in some doubt; see the notes after the results.", "structure": {"cell": {"a": 4.403, "b": 17.262, "c": 4.356}, "sites": [["La", "4c", 0, 0.1083, 0.25], ["Rh", "4c", 0, 0.3189, 0.25], ["Ge", "4c", 0, 0.4586, 0.25], ["Ge", "4c", 0, 0.7499, 0.25]], "relaxed_in": "r²SCAN", "starting_structure": "a calculated one from the Materials Project"}, "values": {"mean_linear_expansion_at_300_K_1e-6_per_K": 10.0, "expansion_by_axis_at_300_K_1e-6_per_K": {"a": 13.2, "b": 6.2, "c": 10.7}, "thermal_pressure_by_axis_at_300_K_MPa_per_K": {"a": 3.2, "b": 3.1, "c": 3.1}, "compliances_at_0_K_per_TPa": {"S11": 8.29, "S22": 8.26, "S33": 8.93, "S12": -2.33, "S13": -1.9, "S23": -3.72}, "mean_linear_expansion_by_temperature_1e-6_per_K": {"100 K": 7.3, "200 K": 9.5, "300 K": 10.0, "400 K": 10.2, "500 K": 10.4, "700 K": 10.5, "1000 K": 10.6, "1300 K": 10.6}, "mean_linear_expansion_from_300_to_1000_K_1e-6_per_K": 10.4, "fully_quasi_harmonic_expansion_at_300_K_1e-6_per_K": 10.6, "mean_gruneisen_parameter_at_300_K": 1.62, "mean_frequency_by_third_of_the_modes_cm-1": {"lowest": 78, "middle": 126, "highest": 212}, "gruneisen_parameter_by_third_of_the_modes": {"lowest": 1.2, "middle": 1.8, "highest": 1.9}, "part_of_mean_expansion_by_third_of_the_modes_1e-6_per_K": {"lowest": 2.6, "middle": 3.8, "highest": 3.6}, "thermal_pressure_at_300_K_MPa_per_K": 3.1, "zero_point_swelling_percent_of_volume": 0.33, "volume_at_300_K_Å3_per_atom": 20.9, "density_at_300_K_g_per_cm3": 7.69, "static_bulk_modulus_GPa": 106, "bulk_modulus_at_0_K_GPa": 104, "bulk_modulus_at_300_K_GPa": 102, "heat_capacity_at_constant_pressure_at_300_K_J_per_K_mol_atoms": 24.6, "specific_heat_at_300_K_J_per_g_K": 0.254, "electrons_part_of_heat_capacity_J_per_K_mol_atoms": 0.3, "calculated_wavevectors": [{"at": "q = (1, 0, 0) ≡ (0, 1, 0)", "percent_of_zone": 25.0, "modes_as_cm-1_and_gruneisen_parameter": [[38, 2.9], [40, 1.9], [54, 0.8], [54, 1.2], [65, 0.9], [78, 0.5], [79, 1.9], [84, -0.1], [92, 1.3], [101, 1.9], [116, 1.7], [116, 1.9], [117, 1.8], [123, 1.6], [131, 1.9], [162, 1.4], [173, 3.08], [199, 1.34], [199, 2.02], [212, 1.46], [231, 1.95], [236, 1.66], [241, 1.55], [245, 1.66]]}, {"at": "q = (1/2, 1/2, 0)", "percent_of_zone": 25.0, "modes_as_cm-1_and_gruneisen_parameter": [[62, 1.4], [63, 1.4], [75, 1.2], [79, 0.9], [93, 1.4], [93, 1.6], [99, 1.6], [99, 1.9], [100, 1.8], [100, 1.4], [103, 1.3], [110, 2.2], [115, 2.2], [146, 1.2], [148, 1.1], [174, 3.09], [187, 1.91], [190, 2.05], [196, 1.83], [202, 1.7], [230, 1.53], [230, 1.53], [235, 1.82], [246, 1.79]]}, {"at": "q = (1, 0, 1/2) ≡ (0, 1, 1/2)", "percent_of_zone": 25.0, "modes_as_cm-1_and_gruneisen_parameter": [[58, 1.1], [58, 1.1], [83, 1.1], [83, 1.1], [89, 1.5], [89, 1.5], [93, 1.7], [93, 1.7], [100, 2.1], [100, 2.1], [109, 2.0], [109, 2.0], [148, 2.2], [148, 2.2], [150, 1.3], [150, 1.3], [196, 1.78], [196, 1.78], [201, 1.65], [201, 1.65], [219, 1.98], [219, 1.98], [240, 1.86], [240, 1.86]]}, {"at": "q = (1/2, 1/2, 1/2)", "percent_of_zone": 25.0, "modes_as_cm-1_and_gruneisen_parameter": [[76, 1.1], [76, 1.1], [82, 0.4], [82, 0.4], [91, 1.1], [91, 1.1], [95, 1.4], [95, 1.4], [108, 1.9], [108, 1.9], [113, 2.1], [113, 2.1], [149, 2.4], [149, 2.4], [157, 1.9], [157, 1.9], [164, 1.6], [164, 1.6], [203, 1.8], [203, 1.8], [204, 1.93], [204, 1.93], [242, 1.92], [242, 1.92]]}]}, "ground_state": {"method": "r²SCAN", "program": "dft", "energy_above_hull_meV_per_atom": 0, "magnetic_order": "none"}, "notes_on_the_results": {"notes": ["The wavevectors were chosen by the learned potentials PET-MAD and PET-OMat, which give 12.8 and 11.3 × 10⁻⁶/K for the mean coefficient at 300 K, on structures that the potentials relaxed and DFT didn't. To judge by them, this set may miss the mean coefficient by 0.2 × 10⁻⁶/K, and an axis by 1.9.", "Modes with a negative Grüneisen parameter cancel under 1% of what the rest adds to the mean coefficient.", "In DFT the crystal has no imaginary mode at the wavevectors that were calculated for these numbers, near the volume that zero-point motion gives it. The electrons are smeared by 0.25 eV, which can hide an instability that comes from states near the Fermi level. The crystal is stable throughout the zone in the learned potentials PET-MAD and PET-OMat, on structures that the potentials relaxed and DFT didn't.", "A separate calculation of its harmonic spectrum, by frozen waves, found no imaginary mode at its own wavevectors.", "The remaining notes are on the crystal's structure and ground state.", "Learned potentials relaxed some other structures of this formula and put them higher, and DFT didn't calculate them, so one may still be lower."]}, "run_times": {"this_property": ["The learned potential PET-MAD, relaxation, and quasi-harmonic phonons in supercells (8-atom unit cell): 90 s on 4 vCPUs (AMD EPYC).", "The learned potential PET-OMat, relaxation, and quasi-harmonic phonons in supercells (8-atom unit cell): 71 s on 4 vCPUs (AMD EPYC).", "r²SCAN single point, 24 runs (8 atoms, 512 k-points): 22 to 62 s each on 4 vCPUs, summing to 20 min.", "r²SCAN single point, 132 runs (16 atoms): from 11 s (80 k-points, 526 eV cutoff) to 54 s (90 k-points) on 16 vCPUs, summing to 61 min.", "Together these used 18 vCPU-hours."]}}